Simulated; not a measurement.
{"formula": "Pr2SiO4(CO3)", "space_group": "P-1", "property": "refractive index and optical absorption", "method": {"name": "r²SCAN by independent particles, moved to HSE06's gap, without excitons, local fields, phonons or spin–orbit coupling", "program": "our DFT code", "known_error": "We have no test with 4f electrons held in the core, and in our tests on 54 other crystals with direct gaps over 1.2 eV, it missed the refractive index measured below the gap by 3% on average."}, "notes": ["The 4f electrons of Pr are held in the core, so every transition from or to them is missing, and the real crystal can absorb light below these onsets.", "The onsets share the error of HSE06's gap. In our tests on 19 crystals other than halides to which it gave over 6 eV, HSE06 missed the measured gap, mostly an edge of absorption, by 0.65 eV on average, and was usually too narrow.", "The remaining notes are on the crystal's structure and ground state.", "Pr is calculated as trivalent, with its 4f electrons held in the core, so their moment and levels are left out. Its PAW file is pslibrary's, regenerated with an added f projector that was set by agreement with VASP.", "Pr's filled 4f level can really lie above the anions' bands, and narrow the gap greatly.", "The gap in r²SCAN is usually too narrow, unless a real 4f level lies inside it."], "structure": {"cell": {"a": 6.685, "b": 6.711, "c": 6.952, "alpha": 94.14, "beta": 117.47, "gamma": 91.15}, "sites": [["Pr", "2i", 0.215, 0.3639, 0.2895], ["Pr", "2i", 0.2479, 0.0968, 0.7907], ["Si", "2i", 0.2495, 0.8509, 0.2725], ["C", "2i", 0.3184, 0.5966, 0.7669], ["O", "2i", -0.0144, 0.2795, 0.8983], ["O", "2i", 0.1764, 0.7263, 0.7539], ["O", "2i", 0.1627, 0.0203, 0.3983], ["O", "2i", 0.2402, 0.4233, 0.6603], ["O", "2i", 0.3684, 0.9702, 0.1526], ["O", "2i", 0.4059, 0.6919, 0.4322], ["O", "2i", 0.4694, 0.3628, 0.1185]], "relaxed_in": "r²SCAN", "starting_structure": "a guess, made by putting other elements into another crystal's structure, and relaxing or resizing it with learned potentials"}, "values": {"refractive_index_at_long_wavelengths": 1.8, "electronic_permittivity": 3.25, "refractive_index_at_589_nm": 1.82, "refractive_index_at_589_nm_by_polarisation": {"at 14° from c": 1.77, "at 29° from b": 1.84, "at 42° from a": 1.86}, "birefringence_at_long_wavelengths": 0.088, "birefringence_at_589_nm": 0.093, "abbe_number": 57, "onset_of_direct_absorption_at_1_per_μm_eV": 6.65, "onset_above_band_gap_eV": 0.35, "onset_of_direct_absorption_at_10_per_μm_eV": 7.35, "direct_absorption_at_589_nm_per_μm": 0, "efficiency_of_an_ideal_solar_cell_0.5_μm_thick_by_direct_absorption_percent": 0.0}, "ground_state": {"method": "r²SCAN", "program": "our DFT code", "energy_above_hull_meV_per_atom": 0, "magnetic_order_without_4f_moments": "none"}, "notes_on_the_results": {"notes": ["Every transition is moved up by 1.22 eV, which makes the least direct gap 6.37 eV, as in HSE06. The band gap in HSE06 is 6.30 eV, and without phonons nothing is absorbed between the two.", "The transition across r²SCAN's least direct gap, at Γ, is forbidden or nearly so: its Kane energy 2|p|²/m is under 0.01 eV. The first transition at that point whose mean Kane energy is 1 eV or more lies 1.52 eV higher.", "Some polarisation reaches 1 per μm at 6.59 eV, and at 6.86 eV all of them do, a spread of 0.27 eV. The first polarisation lies at 7° from b and the last at 31° from a, 82° apart.", "Up to 13 eV, the mean ε₂, smoothed by 0.1 eV, has a peak of 4.9 at 10.2 eV."]}, "run_times": {"this_property": ["Our DFT code, HSE06 single point with band energies (22 atoms, 3×3×3 k-mesh, bands at 7 k-points): 3.4 min on 16 vCPUs (Intel Xeon).", "Our DFT code, r²SCAN single point with independent-particle optics (22 atoms, 72 k-points, 154 bands, k·p interpolation between the k-points): 40 s on 16 vCPUs (Intel Xeon).", "Our DFT code, r²SCAN single point with independent-particle optics (22 atoms, 72 k-points, 1 k-point for the optics, 60 empty bands): 18 s on 16 vCPUs (Intel Xeon).", "Together these used 69 vCPU-minutes."]}}